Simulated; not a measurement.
{"formula": "MgCdSn2As4", "space_group": "I-4", "property": "Pockels effect", "method": {"name": "r²SCAN perturbation theory for χ⁽²⁾, the Raman tensors and the Born charges, and r²SCAN+rVV10 finite displacements for the vibrations at Γ, in a clamped cell at 0 K and at low optical frequency", "program": "The DFT code, with our own scripts for combining those by Veithen, Gonze and Ghosez's formula", "known_error": "The error of these figures isn't known, since our tests against measurement counted no such run."}, "notes": ["The values leave out spin–orbit coupling."], "caution": "Some of these results are doubtful; see the notes after them.", "structure": {"cell": {"a": 6.094, "c": 11.909}, "sites": [["Mg", "2a", 0, 0, 0], ["Cd", "2c", 0, 0.5, 0.25], ["Sn", "2b", 0, 0, 0.5], ["Sn", "2d", 0, 0.5, 0.75], ["As", "8g", 0.2469, 0.2521, 0.8765]], "relaxed_in": "r²SCAN+rVV10", "starting_structure": "a calculated one from the Open Quantum Materials Database"}, "values": {"largest_r_pm_per_V": null, "largest_n3r_pm_per_V": null, "largest_n3r_over_the_permittivity_along_the_field_pm_per_V": null}, "ground_state": {"method": "r²SCAN+rVV10", "program": "dft", "energy_above_hull_meV_per_atom": 0, "magnetic_order": "none"}, "notes_on_the_results": {"notes": ["This run failed a check, so its figures are only in these notes, as calculated, and aren't given as values. In r²SCAN+rVV10 the least direct gap is only 0.55 eV, which is too small for us to rely on a response of third order.", "The electrons' response keeps r²SCAN's own gap, which is about 0.6 eV on its k-mesh, though a mesh can miss the band edges. The cell is clamped, as above its acoustic resonances, so the part that a piezoelectric strain adds is left out.", "r in pm/V, with its electrons' and its ions' parts in brackets, and x, y and z along a, b and c: r₆₃ = +4.57 (+5.90, −1.33), r₄₁ = +4.42 (+5.61, −1.19), r₁₃ = +0.19 (+0.20, −0.01), r₅₁ = +0.19 (+0.19, 0.00), and symmetry gives the rest.", "The largest coefficient for any polarisation of the light and direction of the field is 5.17 pm/V, for light polarised at θ = 56° from z and φ = 44° from x, and a field at θ = 53° from z and φ = 44° from x. The clamped permittivity along that field is 14.0.", "Of that coefficient, taken as positive, the electrons give +6.60 pm/V and the ions −1.43. The ions' largest parts come from the vibrations at 226 cm⁻¹ (−0.39 pm/V, with its kinetic energy 64% on As and 36% on Sn), 286 cm⁻¹ (−0.35 pm/V, with 75% on Mg and 24% on As) and 230 cm⁻¹ (−0.24 pm/V, with 69% on As and 30% on Sn).", "The electrons' refractive index n at low frequency is 3.358 for light polarised across c and 3.445 along it. A field E changes the refractive index n by −n³rE/2.", "The product n³r reaches 201 pm/V, for about the same light and field as r.", "The ratio of n³r to the clamped permittivity along the field reaches 14.4 pm/V, for about the same light and field as r.", "The remaining notes are on the crystal's structure and ground state.", "At its size, the gap in r²SCAN+rVV10 is typically 20 to 40% too narrow, by our tests, and can be under half the real one."]}, "run_times": {"this_property": ["r²SCAN DFPT Raman tensors and χ⁽²⁾ with their ground state (8 atoms, 4×4×4 k-mesh, 7×7×7 k-mesh for the density and further k-points of its own for the field's response): 29 min on 16 vCPUs (AMD EPYC).", "r²SCAN+rVV10 finite-difference Γ-point phonons with their ground state (8 atoms, 200 k-points): 1.8 min on 16 vCPUs (AMD EPYC).", "r²SCAN DFPT permittivity and Born charges with their ground state (8 atoms, 200 k-points, further k-points of its own for the field's response): 1.8 min on 16 vCPUs (AMD EPYC).", "Together these used 8.6 vCPU-hours."]}}